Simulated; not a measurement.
{"formula": "BaCuSn2S4", "space_group": "Cmcm", "property": "plasma frequency and Fermi velocity", "method": {"name": "r²SCAN", "program": "The DFT code and BoltzTraP2 26.3.1", "known_error": "In our tests on 28 metals, its plasma frequencies missed the measured ones by 13% in the median and were mostly too high, most of all in the magnets Fe and FeSn, at 1.7 and 2.6 times the measured."}, "notes": ["BoltzTraP2 interpolated the bands from 114 irreducible k-points. The sums over the Fermi surface are at 300 K, without spin–orbit coupling. The plasma frequency is Drude's, unscreened. All electrons are taken to have one mean free path λ, which isn't calculated. Correlations that make electrons heavier are left out."], "structure": {"cell": {"a": 4.085, "b": 13.217, "c": 13.965}, "sites": [["Ba", "4c", 0, 0.1059, 0.25], ["Cu", "4c", 0, 0.8383, 0.25], ["Sn", "8f", 0, 0.3675, 0.0546], ["S", "4a", 0, 0, 0], ["S", "4c", 0, 0.4208, 0.25], ["S", "8f", 0, 0.2695, 0.6164]], "relaxed_in": "r²SCAN", "starting_structure": "a calculated one from the Alexandria database"}, "values": {"plasma_frequency_eV": 2.34, "rms_fermi_velocity_1e5_m_per_s": 4.29, "resistivity_times_mean_free_path_1e-16_ohm_m2": 40.4, "lowest_plasma_frequency_eV": 1.82, "highest_plasma_frequency_eV": 3.03, "resistivity_times_mean_free_path_along_best_axis_1e-16_ohm_m2": 24.3, "resistivity_times_mean_free_path_along_worst_axis_1e-16_ohm_m2": 62.2}, "ground_state": {"method": "r²SCAN", "program": "dft", "energy_above_hull_meV_per_atom": 76, "magnetic_order": "none"}, "notes_on_the_results": {"notes": ["The plasma frequency is 3.03 eV along c, 1.99 along a and 1.82 along b, with a root mean square of 2.34. On their own k-mesh, these sums have 0.27 states per eV and atom at the Fermi level.", "The resistivity times λ is 24.3 × 10⁻¹⁶ Ω m² along c, 58.5 along a and 62.2 along b, with a harmonic mean of 40.4."]}, "run_times": {"this_property": ["r²SCAN single point with band energies, 3 runs (16 atoms, 180 k-points): from 15 s (bands at 50 k-points) to 35 s (bands at 320 k-points) on 16 vCPUs (AMD EPYC), summing to 71 s.", "BoltzTraP2, band interpolation and Boltzmann transport, 2 runs (16 atoms, 3 bands): 3 s (50 irreducible k-points) and 3 s (114 irreducible k-points) on 4 vCPUs (AMD EPYC).", "Together these used 19 vCPU-minutes."]}}